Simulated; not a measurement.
{"formula": "AgSnSbS4", "space_group": "Imma", "property": "band gap under pressure", "method": {"name": "r²SCAN, from cells of slightly less and more volume with the shape and atoms relaxed, at 0 K", "program": "dft", "known_error": "In our tests of r²SCAN on nine mostly stiff crystals without moments, the gap's dE/d ln V was on average 1.0 eV from the measured one and its dE/dP 7 meV per GPa, though a soft crystal's error per GPa can be many times that."}, "notes": ["The slopes leave out spin–orbit coupling, which can change them.", "The remaining notes are on the crystal's structure and ground state.", "r²SCAN puts Cu's and Ag's filled d levels too high, so such a compound's gap is typically 0.6 to 1.1 eV too narrow, and can close."], "values": {"gap_slope_with_pressure_meV_per_GPa": null, "gap_slope_with_log_volume_eV": null, "least_direct_gap_slope_with_log_volume_eV": null, "hydrostatic_bulk_modulus_GPa": 61.3}, "structure": {"cell": {"a": 7.741, "b": 7.839, "c": 11.047}, "sites": [["Ag", "4e", 0, 0.25, 0.6237], ["Sn", "4c", 0.25, 0.25, 0.25], ["Sb", "4a", 0, 0, 0], ["S", "8h", 0, 0.0237, 0.2504], ["S", "8i", 0.2458, 0.25, 0.0198]], "relaxed_in": "r²SCAN", "starting_structure": "a calculated one from the Alexandria database"}, "ground_state": {"method": "r²SCAN", "program": "dft", "energy_above_hull_meV_per_atom": 45, "band_gap_eV": 0.06, "band_gap_with_spin_orbit_eV": 0.06, "magnetic_order": "none"}, "notes_on_the_results": {"notes": ["With 1% less and more volume (steps of 0.01 in ln V), and the shape and atoms relaxed, the pressure changes by +0.63 and −0.60 GPa, which is a bulk modulus of 61.3 GPa. Each 1% of volume changes a by 0.31%, b by 0.34% and c by 0.35%.", "The r²SCAN gap falls under 0.05 eV, which counts as none, when squeezed, so no slope is given. From the squeezed cell to the stretched one, the conduction bands begin 0.043, 0.061 and 0.079 eV above the top of the valence bands."]}, "run_times": {"this_property": ["r²SCAN relaxation in a fixed cell, 8 runs (14 atoms, 300 k-points): from 13 s (1 step) to 27 s (4 steps) on 16 vCPUs (AMD EPYC), summing to 2.7 min.", "r²SCAN single point with band energies, 3 runs (14 atoms, 5×5×5 k-mesh): from 13 s (bands at 102 k-points) to 16 s (bands at 115 k-points) on 16 vCPUs (AMD EPYC), summing to 42 s.", "Together these used 54 vCPU-minutes."]}}